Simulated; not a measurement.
{"material": "amorphous Si₆₄B₂₉Al₇ oxynitride with 64% N", "nominal_atomic_percent": {"Al": 2.94, "B": 12.19, "N": 37.1, "O": 20.87, "Si": 26.9}, "how_its_cells_were_made": "The learned potential PET-MAD-S 1.6 cooled 6 melts of about 100 atoms (starting temperature 3800 to 4200 K) at 110 to 120 K/ps, with its pressure corrected to DFT's, to 45% of their starting temperature, and then to 300 K in a few ps. VASP, in r²SCAN+rVV10 without spin, then relaxed each glass's atoms and volume at 0 K. Springs kept the hot anions from pairing. So fast a quench leaves more disorder than a real glass has, and the composition may really crystallise or unmix.", "cell": "Number 4 of 6. One cell's values scatter about the glass's.", "atoms_in_the_cell": {"Al": 3, "B": 12, "N": 37, "O": 21, "Si": 27}, "structure": {"method": "A learned potential's quench, last relaxed in r²SCAN+rVV10 by our DFT code.", "cubic_cell_side_angstrom": 10.323, "positions_angstrom": {"Al": [[2.73, 1.23, 3.52], [6.91, 3.75, 8.72], [6.62, 2.18, 0.78]], "B": [[1.73, 0.34, 1.22], [2.54, 9.02, 4.63], [5.8, 8.25, 2.98], [2.47, 7.88, 6.86], [1.46, 6.57, 8.83], [2.87, 0.12, 7.73], [1.47, 5.77, 2.79], [0.55, 8.76, 2.55], [0.13, 2.14, 1.42], [5.48, 10.12, 9.86], [1.1, 5.97, 0.3], [5.46, 4.87, 5.13]], "N": [[4.11, 4.81, 4.46], [0.87, 9.48, 1.32], [1.6, 5.23, 9.43], [1.01, 7.28, 10.03], [5.45, 0.85, 0.51], [6.93, 5.4, 7.97], [6.45, 3.8, 4.95], [1.79, 0.86, 8.31], [1.15, 1.56, 0.6], [5.14, 7.58, 8.19], [5.52, 6.15, 5.84], [8.14, 5.61, 1.46], [9.32, 7.3, 4.94], [9.55, 3.19, 0.96], [0.03, 10.05, 6.24], [7.8, 2.03, 9.53], [10.01, 9.34, 8.82], [0.64, 5.51, 1.62], [4.84, 7.33, 3.53], [9.63, 7.97, 2.43], [7.16, 7.86, 2.68], [5.53, 8.91, 5.79], [4.68, 8.98, 0.17], [5.4, 9.65, 2.98], [1.21, 8.91, 3.9], [9.51, 4.28, 3.59], [3.12, 3.05, 9.1], [2.95, 7.81, 5.5], [6.16, 10.19, 8.59], [9.13, 2.18, 5.14], [8.76, 9.72, 4.41], [3.31, 10.21, 4.63], [2.32, 9.14, 7.5], [1.75, 2.74, 4.26], [2.98, 0.43, 1.88], [9.08, 4.85, 6.12], [8.66, 8.11, 10.32]], "O": [[6.23, 6.74, 0.29], [0.02, 1.72, 2.73], [4.02, 0.77, 7.47], [6.65, 2.43, 2.52], [4.28, 4.99, 7.96], [5.65, 2.49, 8.15], [7.61, 8.3, 7.51], [1.09, 5.81, 4.13], [3.9, 6.08, 10.13], [8.82, 4.46, 9.01], [3.6, 3.01, 6.33], [0.22, 2.71, 8.75], [4.2, 2.41, 3.76], [2.78, 5.97, 2.44], [5.34, 5.09, 2.13], [7.8, 0.51, 6.85], [1.94, 6.79, 7.55], [5.98, 1.13, 4.88], [9.46, 6.77, 8.03], [6.34, 3.94, 0.14], [7.71, 2.88, 7.23]], "Si": [[4.05, 2.39, 7.76], [5.9, 2.47, 3.93], [6.08, 8.87, 7.46], [8.91, 0.54, 5.66], [5.05, 10.12, 4.64], [4.54, 10.12, 1.54], [8.31, 7.37, 1.45], [8.77, 8.16, 8.6], [10.22, 8.85, 5.03], [3.24, 4.81, 9.22], [1.63, 2.15, 9.35], [8.6, 5.46, 7.68], [4.63, 7.5, 5.24], [4.23, 5.81, 3.08], [9.84, 5.64, 4.72], [8.45, 8.23, 3.71], [6.5, 5.32, 1.04], [3.23, 3.4, 4.8], [0.8, 9.93, 7.74], [9.24, 3.01, 9.62], [7.06, 1.31, 8.08], [5.49, 6.04, 7.51], [0.01, 2.76, 4.01], [0.03, 8.66, 0.05], [8.09, 3.46, 5.75], [4.88, 7.4, 9.9], [9.48, 4.65, 1.89]]}}, "density": {"method": "The volume that VASP's r²SCAN+rVV10 gave after the learned potential's quench.", "known_error": "It was 4% from the measured density (root mean square) in 45 oxide glasses and dense films.", "g_per_cm3": 2.75}, "thermal_conductivity": {"method": "Calculated by the harmonic theory of Allen and Feldman, in r²SCAN+rVV10 without spin, by our plane-wave PAW DFT code. That relaxed the cell's atoms again at its volume, to 0.003 eV/Å, and found its force constants by perturbation theory, at 500 eV and Γ. They were interpolated to 4×4×4 wavevectors, with the long-ranged forces of the Born charges. A mode's diffusivity sums its couplings to the others by the heat flux, and we gave that sum's delta function a Gaussian's standard deviation of 1.9 meV, which is four spacings of the lower half of the modes. The modes have Bose–Einstein statistics, and the structure is frozen at every temperature. Anharmonicity, the long free paths of sound waves, any electrons' heat and a film's interfaces are left out.", "known_error": "It usually reads low, and it failed its check on films. For about 55 bulk oxide glasses at room temperature, it gave a median 0.8 of the measured value, and 0.65 to 1.1 for eight in ten. About a quarter of those were measured as diffusivities, which we multiplied by our own heat capacities. For 19 oxide and nitride films the median was 0.8 too, but that range was 0.5 to 1.6, and it predicted the changes between one laboratory's films no better than assuming none. In–Zn and In–Ga–Zn oxides read 0.45 to 0.75, and no oxide of Hf or Zr could be checked. Other temperatures are nearly unchecked, and the cold values can be much lower still, as Si₃N₄'s was at 100 K.", "cautions": ["Some of these results are doubtful; see the notes after them."], "at_300_k_w_per_m_k": 1.25, "along_x_y_and_z_at_300_k_w_per_m_k": [1.17, 1.31, 1.27], "by_temperature_w_per_m_k": {"100 K": 0.462, "150 K": 0.739, "200 K": 0.955, "250 K": 1.12, "300 K": 1.25, "400 K": 1.43, "500 K": 1.54, "600 K": 1.61}, "notes_on_the_results": {"cautions": ["In this cell, halving or doubling the Gaussian changes the value at 100 K by 13%."]}}, "dielectric_response": {"method": "Perturbation theory in r²SCAN+rVV10 by our DFT code, on a shifted 2×2×2 mesh, with the ions' part from the harmonic modes at Γ. One soft mode can dominate that part in a cell.", "known_error": "These weren't themselves checked against measurements. In 356 oxide cells both constants were a median 2% above those of a method in VASP, whose static constant erred by about 25% against measured oxides. That one was 1.6 to 1.8 times too high for five of nine films with much La or Zr, and only 0.4 to 0.6 of the four highest measured constants, those of Nb₂O₅, SrTa₂O₆, LaLuO₃ and a bismuth borate.", "electronic_dielectric_constant": 3.4, "static_dielectric_constant": 6.59, "mean_born_charges_e": {"Al": 2.81, "B": 2.09, "N": -2.23, "O": -1.94, "Si": 3.33}}, "run_times": ["r²SCAN+rVV10 relaxation, perturbation theory with a field and Allen–Feldman sums in our DFT code (100 atoms): 358 s on 16 vCPUs (AMD EPYC)."]}